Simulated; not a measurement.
{"formula": "K4Ge(P2S6)2", "space_group": "C2/c", "property": "relaxed structure and ground state", "method": {"name": "r²SCAN+D4", "program": "dft", "in_general": "The crystal is relaxed with density functional theory in a plane-wave PAW code, using r²SCAN+D4, with spin. That is r²SCAN, a meta-GGA functional, with the D4 correction for dispersion forces. DFT starts from a learned potential's guess (PET-MAD or PET-OMat) where that lies near the starting structure, and from the starting structure too where the guess goes far. A few collinear magnetic orders are tried wherever a moment survives, and the relaxation keeps the starting symmetry unless such an order lowers it. All this is at 0 K, for perfectly ordered crystals, without zero-point energy, spin–orbit coupling or a Hubbard U. D4 adds an attraction between pairs of atoms, whose strength goes by their elements, their numbers of neighbours and their estimated charges, and a term for triples. For many elements the pairs' strength can change abruptly with the number of neighbours, which put steps of up to 40 meV per atom in the energies of their measured crystals as we scaled the cells. Such steps turned up with Be, Na, Mg, K, Ca, Cr, Mn, Fe, Co, Ni, Rb, Sr, Tc, Ru, Pd, In, Sn, Cs, Ba, Eu, Re, Os, Tl and Pb, though seldom with some of them. Smaller ones, of up to about 7 meV per atom, also turned up with some of the other elements, most often Mo and W."}, "notes": ["The dispersion term of r²SCAN+D4 can change abruptly with an atom's number of neighbours. As we scaled measured crystals' cells, this put steps of up to 12 meV per atom in the energies of some with K. We didn't check this crystal or its elements' references for such a step. One could make its cell and energy wrong."], "values": {"volume_Å3_per_atom": 25.72, "density_g_per_cm3": 2.27, "formation_energy_eV_per_atom": -0.786, "band_gap_eV": 2.5, "least_direct_gap_eV": 2.55, "magnetic_order": "none"}, "structure": {"cell": {"a": 12.087, "b": 7.813, "c": 23.236, "beta": 100.06}, "sites": [["K", "8f", 0.0989, 0.0873, 0.1851], ["K", "8f", 0.1848, 0.4773, 0.5448], ["Ge", "4e", 0, 0.5407, 0.25], ["P", "8f", 0.0969, 0.2856, 0.8747], ["P", "8f", 0.1487, 0.4367, 0.3837], ["S", "8f", 0.0405, 0.302, 0.4193], ["S", "8f", 0.0659, 0.3227, 0.6792], ["S", "8f", 0.0789, 0.2075, 0.9526], ["S", "8f", 0.1433, 0.3754, 0.2918], ["S", "8f", 0.1922, 0.1513, 0.8295], ["S", "8f", 0.1924, 0.0708, 0.5779]], "relaxed_in": "r²SCAN+D4", "starting_structure": "a measured one from the Crystallography Open Database", "before_relaxation": {"space_group": "C2/c", "cell": {"a": 12.169, "b": 7.838, "c": 23.185, "beta": 100.19}, "sites": [["K", "8f", 0.0974, 0.0821, 0.1841], ["K", "8f", 0.1862, 0.4786, 0.5458], ["Ge", "4e", 0, 0.5367, 0.25], ["P", "8f", 0.0955, 0.2906, 0.874], ["P", "8f", 0.1473, 0.4357, 0.3834], ["S", "8f", 0.0406, 0.3019, 0.4192], ["S", "8f", 0.0655, 0.3275, 0.6797], ["S", "8f", 0.0764, 0.2097, 0.9511], ["S", "8f", 0.1413, 0.3722, 0.2922], ["S", "8f", 0.1899, 0.159, 0.8285], ["S", "8f", 0.1951, 0.0711, 0.5783]]}}, "measured": ["Measured at an unlisted temperature: a = 12.169 Å, b = 7.838 Å, c = 23.185 Å and β = 100.19° (Morris et al., Journal of the American Chemical Society, 2012; COD 4119038). The relaxed volume is 0.7% smaller. In the measured cell, the relaxed fractional coordinates put every atom within 0.07 Å of its measured place."], "notes_on_the_results": {"notes": ["Relaxed K₄Ge(P₂S₆)₂: space group C2/c, 42 atoms in the primitive cell, 25.72 Å³ per atom, 2.27 g/cm³", "Neighbours: K1 has 9 S at 3.16 to 3.94 Å [1 more S at 4.21 Å]. K2 has 10 S at 3.27 to 3.94 Å [1 more S at 4.70 Å]. Ge has 4 S (2 at 2.22 and 2 at 2.24 Å) [GeS₄ tetrahedron, angles 104 to 123°]. P1 and P2 have 3 S at 1.96 to 2.18 Å and 1 P at 2.26 Å. S1 has 1 P at 1.97 Å and 4 K (3 at 3.18 to 3.45 and 1 at 3.94 Å). S2 has 1 P at 2.16 Å, 1 Ge at 2.22 Å (P–S–Ge 95°) and 2 K at 3.23 and 3.85 Å. S3 has 1 P at 1.96 Å and 3 K (2 at 3.37 and 1 at 3.83 Å). S4 has 1 P at 2.18 Å, 1 Ge at 2.24 Å (P–S–Ge 101°) and 3 K (1 at 3.32, 1 at 3.49 and 1 at 3.80 Å). S5 has 1 P at 1.99 Å and 4 K (2 at 3.31 to 3.33 and 2 at 3.83 to 3.94 Å). S6 has 1 P at 1.97 Å and 3 K (1 at 3.16, 1 at 3.27 and 1 at 3.46 Å). The shortest K–P distance is 3.71 Å.", "Formation energy: −0.786 eV per atom, from bcc K (space group Im-3m), Ge (space group Fd-3m), black P (space group Cmce; measured enthalpies usually start from red P or else from white P, which lies higher) and orthorhombic S₈ (space group Fddd).", "Magnetism: no moments survive from a start with parallel spins.", "Band gap (r²SCAN+D4): 2.50 eV, indirect, from a point near k = (0.43, 0.03, −0.55) to a point near k = (0, 0.19, 0). At their nearest, the two edges' k-points lie 0.28 Å⁻¹ apart. The least direct gap is 2.55 eV, at Γ. Here k is in the reciprocal axes of the conventional cell."]}, "run_times": {"this_calculation": ["The learned potential PET-MAD, first guess at the structure, which DFT may not use (42 atoms): 14 s on 4 vCPUs (AMD EPYC).", "r²SCAN+D4 single point, 2 runs (42 atoms): 13 s (12 k-points, spin-polarised) and 16 s (36 k-points) on 16 vCPUs (AMD EPYC).", "r²SCAN+D4 relaxation (42 atoms, 12 k-points, 7 steps): 18 s on 16 vCPUs (AMD EPYC).", "r²SCAN+D4 single point with band energies, 3 runs (42 atoms, 12 k-points): from 22 s (bands at 30 k-points) to 42 s (bands at 40 k-points) on 16 vCPUs, summing to 92 s.", "Together these used 38 vCPU-minutes."]}}